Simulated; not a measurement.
{"formula": "BaGa2As2", "space_group": "P2_1/c", "property": "surface energy and band edges", "of": {"face": "(1 2 1)", "termination": "Ga, with Ga at 0.13 Å and BaGaAs at 0.36 Å beneath it as cut"}, "method": {"name": "r²SCAN+rVV10 on a slab, with HSE06 for the band edges that are marked so", "program": "dft", "known_error": "In our tests on ten faces, ionisation energies were on average 0.4 eV off in HSE06 and 0.8 in r²SCAN, and up to 1.1 and 1.7 too low (MgO), and seven faces' affinities 0.3 and 0.4 eV off on average, and up to 0.9 and 1.2; the surface energy is untested."}, "notes": ["The band edges are the crystal's own, and leave out the face's states in the gap.", "The cut breaks 4.9 Ba–As (3.26 to 3.40 Å) and 4.9 Ga–As (2.51 to 2.56 Å) bonds per nm², for the two new faces together.", "The slab is bare and stoichiometric. A learned potential (PET-OMat) chose its cut and starting positions, from which r²SCAN+rVV10 relaxed it, with its middle held. A reconstruction may have been missed.", "The remaining notes are on the crystal's structure and ground state.", "The gap in r²SCAN+rVV10 is typically 20 to 30% too narrow, by our tests."], "caution": "The crystal's structure or ground state is in some doubt; see the notes after the results.", "values": {"surface_energy_J_per_m2": 0.59, "ionisation_energy_eV": 4.04, "electron_affinity_eV": 2.55, "ionisation_energy_hse06_eV": 4.11, "electron_affinity_hse06_eV": 2.37, "gap_at_face_eV": 1.18, "empty_surface_states_below_conduction_bottom_eV": 0.3, "tensile_surface_stress_averaged_over_directions_N_per_m": 0.3, "outer_atoms_move_out_from_slab_middle_A": {"Ga": -0.56}}, "structure": {"cell": {"a": 7.475, "b": 9.888, "c": 7.627, "beta": 115.39}, "sites": [["Ba", "4e", 0.0867, 0.1009, 0.2808], ["Ga", "4e", 0.4378, 0.0137, 0.7593], ["Ga", "4e", 0.4446, 0.7101, 0.8691], ["As", "4e", 0.2351, 0.6805, 0.0488], ["As", "4e", 0.2881, 0.1106, 0.9695]], "relaxed_in": "r²SCAN+rVV10", "starting_structure": "a measured one from the Crystallography Open Database", "slab": {"atoms": 120, "thickness_A": 18.8, "surface_cell": {"a": 12.76, "b": 12.76, "gamma": 90.8}}}, "ground_state": {"method": "r²SCAN+rVV10", "program": "dft", "energy_above_hull_meV_per_atom": 0, "magnetic_order": "none"}, "notes_on_the_results": {"notes": ["The remaining notes are on the crystal's structure and ground state.", "Learned potentials relaxed some other structures of this formula and put them higher, and DFT didn't calculate them, so one may still be lower."]}, "run_times": {"this_property": ["The learned potential PET-OMat, first guess at the structure, which DFT may not use (20 atoms): 8 s on 4 vCPUs (AMD EPYC).", "The learned potential PET-OMat, screening and relaxations of candidate slabs, 4 runs: from 64 s (at most 128 atoms, 1 face) to 6.7 min (at most 128 atoms, 14 faces) on 16 vCPUs (AMD EPYC), summing to 12 min.", "r²SCAN+rVV10 relaxation in a fixed cell, 6 runs (cell with vacuum): from 22 s (40 atoms, 6 k-points, 5 steps) to 2.8 min (120 atoms, 4 k-points, 8 steps) on 16 vCPUs (AMD EPYC), summing to 6.5 min.", "r²SCAN+rVV10 single point, 12 runs: from 8 s (20 atoms, 36 k-points) to 3.2 min (120 atoms, 9 k-points, cell with vacuum) on 16 vCPUs, summing to 7.7 min.", "r²SCAN+rVV10 single point with band energies, 4 runs: from 9 s (20 atoms, 45 k-points, bands at 1 k-point) to 4.5 min (120 atoms, 9 k-points, bands at 14 k-points, cell with vacuum) on 16 vCPUs (AMD EPYC), summing to 7.4 min.", "r²SCAN+rVV10 single point with band energies (20 atoms, 20 k-points, bands at 1 k-point): 17 s on 4 vCPUs (AMD EPYC).", "HSE06 single point with band energies (20 atoms, 45 k-points, bands at 4 k-points): 52 s on 32 vCPUs (AMD EPYC).", "HSE06 single point, 3 runs (4 k-points, cell with vacuum): from 77 s (40 atoms) to 8.3 min (80 atoms) on 16 vCPUs (AMD EPYC), summing to 11 min.", "Together these used 12 vCPU-hours.", "These runs were for 3 cuts of its faces together."]}}